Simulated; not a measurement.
{"formula": "Na2NpTiS4", "space_group": "P2/m", "property": "effective masses", "method": {"name": "r²SCAN without spin–orbit coupling or phonons, as the bare bands' conductivity masses, averaged over each edge's carriers at 300 K", "program": "The DFT code and BoltzTraP2 26.3.1", "known_error": "We have no test on magnets or on f bands, whose masses depend strongly on the functional."}, "notes": ["A carrier's mass is the harmonic mean over directions.", "The distance to the next band is the least at one k-point, among the states within 0.1 eV of the edge.", "The moments are held in their order, which a real crystal may have lost at 300 K. Another order, even of nearly the same energy, can halve or double a heavy mass.", "Values are capped at 50 mₑ. A heavier mass is only rough, and the interpolation's noise can make it far too light.", "In reality an actinide's 5f bands are much changed by spin–orbit coupling and by correlation, which are left out, so the figures for any edge that is made of them are only a rough guide.", "The remaining notes are on the crystal's structure and ground state.", "A partly filled 5f shell has several states in r²SCAN, and a calculation can end in one that is up to 0.1 eV per atom above the lowest, with another gap and another ranking of the magnetic orders.", "The ground state's moments on neptunium are the spins alone, without the orbital moments that spin–orbit coupling brings. The real moments on neptunium, and their order, may be quite different, or they may vanish.", "r²SCAN puts the filled 5f levels of neptunium too high and the empty ones too low, so the real gap may be much wider than r²SCAN's.", "The ground state's two gaps alone don't show whether spin–orbit coupling has inverted the bands.", "r²SCAN can choose the wrong magnetic order, or give one to a crystal that really has none."], "caution": "Some of these results are doubtful; see the notes after them.", "values": {"electron_mass_mₑ": 2.1, "electron_masses_by_direction_mₑ": {"along b": 1.1, "along a": 2.3, "normal to the ab plane": "over 50"}, "electron_density_of_states_mass_mₑ": 3.6, "effective_density_of_conduction_states_at_300_K_per_cm3": 1.7e+20, "distance_to_the_next_conduction_band_of_its_spin_eV": 0.21, "hole_mass_mₑ": 1.2, "hole_masses_by_direction_mₑ": {"along a": 0.55, "along b": 1.4, "normal to the ab plane": "over 50"}, "hole_density_of_states_mass_mₑ": 2.9, "effective_density_of_valence_states_at_300_K_per_cm3": 1.2e+20, "distance_to_the_next_valence_band_of_its_spin_eV": 0.11}, "structure": {"cell": {"a": 6.569, "b": 3.868, "c": 6.998, "beta": 108.54}, "sites": [["Na", "1a", 0, 0, 0], ["Na", "1e", 0.5, 0.5, 0], ["Np", "1f", 0, 0.5, 0.5], ["Ti", "1g", 0.5, 0, 0.5], ["S", "2m", 0.2569, 0, 0.7304], ["S", "2n", 0.2785, 0.5, 0.2865]], "relaxed_in": "r²SCAN", "starting_structure": "a calculated one from the Alexandria database"}, "ground_state": {"method": "r²SCAN", "program": "dft", "energy_above_hull_meV_per_atom": 45, "magnetic_order": "antiferromagnetic", "kind_of_order_is_decided_in_this_method": false}, "notes_on_the_results": {"notes": ["Electrons: 1.05 mₑ along b, 2.31 along a and 77 normal to the ab plane, with a harmonic mean of 2.15. Their density-of-states mass, with all bands and valleys, is 3.63 mₑ. At the edge's own wavevector, the next band of its spin lies 0.37 eV higher. Among the states within 0.1 eV of the edge, that vertical distance falls to about 0.21 eV.", "Holes: 0.55 mₑ along a, 1.38 along b and 620 normal to the ab plane, with a harmonic mean of 1.17. Their density-of-states mass, with all bands and valleys, is 2.89 mₑ. At the edge's own wavevector, the next band of its spin lies 0.28 eV lower. Among the states within 0.1 eV of the edge, that vertical distance falls to about 0.11 eV.", "The gap of these bands, 0.18 eV, is well under HSE06's, 0.61, so their edges may be other states than the real ones, or have other shapes.", "The real crystal may be a metal, without these band edges.", "The magnetic cell is twice as large as the crystal's primitive cell. That folds the bands, so the next band can be the same one, brought from another wavevector.", "The remaining notes are on the crystal's structure and ground state.", "The magnetic order is undecided, since the lowest states are too close to rank with confidence.", "The gap depends on the order: in r²SCAN and on the same k-points, another state, with a net moment of 5.0 μB per formula unit, has a gap that is 0.08 eV narrower."]}, "run_times": {"this_property": ["r²SCAN single point with band energies, 6 runs (16 atoms, 192 k-points, spin-polarised): from 34 s (bands at 52 k-points) to 4.0 min (bands at 320 k-points) on 16 vCPUs, summing to 12 min.", "BoltzTraP2, band interpolation and Boltzmann transport (16 atoms, 10 bands, 556 irreducible k-points): 5 s on 4 vCPUs (AMD EPYC).", "Together these used 3.3 vCPU-hours."]}}